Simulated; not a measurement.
{"molecule": "Ta(tBu)F4", "what": "How (tert-butyl)tetrafluorotantalum ionises, takes up an electron and breaks into ions, in the gas", "formula": "C4H9F4Ta", "ligands": {"tBu": "tert-butyl"}, "about": "Each species is calculated as one molecule in vacuum, in its lowest form found. Molecules are chosen to fill series, and some have never been made.", "series": ["The ions of TaF4X, in the gas", "Ions by the loss of X from TaF4X, in the gas", "Ions by the loss of F from TaF4X, in the gas"], "method": {"program": "PySCF 2.15.1, with density fitting. Our own code converges most of its orbitals, by direct minimisation, moves the atoms, and does some of its sums in a faster order.", "structures": "Relaxed in ωB97X-D3(BJ) and def2-TZVP (def2-SVP on C and H past 12 atoms), with core potentials beyond Kr, and with diffuse s and p functions for an anion. Differences of its forces gave the harmonic vibrations. Hirshfeld's charges and spins rest on spherical, spin-restricted Hartree–Fock atoms in their ground configurations, with fractional fillings.", "search": "A neutral's shapes, conformers and spins were searched with the learned potential OrbMol-v2, and then with DFT. Each ion was relaxed in its likely spins, first in def2-SVP, from the neutral's structure, from forms that the potential proposed and, with up to 8 atoms, from stretched and bent ones. It's the lowest form that any start reached, even if its bonds changed. Other isomers weren't searched for, and may lie lower. For Ta(tBu)F3⁺, a low form with other bonds that the search had passed over was then tried in ωB97M-V. Whatever its spin, such a further form is given only if, with the shared terms, it's over 0.05 eV below the first in ωB97M-V, and below it in another functional too.", "energies": "Differences of single points on those structures, with all electrons and scalar relativity (X2C), in x2c-TZVPPall with diffuse s, p and d functions (on H, x2c-TZVPall with a diffuse s). Each electronic state is the lowest found in ωB97X-D3(BJ), and the other methods start from it. Open shells are unrestricted, and so is a singlet where that was found to lower it. The main method is ωB97M-V, whose VV10 term is added after convergence, and B2GP-PLYP is a double hybrid. Each species has the spin that is lowest in ωB97M-V, unless all three other functionals put another lower. PBE0, and r²SCAN more so, tend to spread a hole or an extra electron too widely, which makes such ions too stable. An anion counts only if it holds its electron, in ωB97M-V and at its own structure, since the energy of one that doesn't depends on the basis.", "shared_terms": "Every method's value includes the same spin–orbit shift, from two-component X2C with Boettger's screening, in a split-valence basis, with 30% exact and 70% non-collinear Slater exchange, whose spin part is scaled where a transition metal's spin would otherwise change. In tests that scaling itself lowered a state by up to 0.14 eV (2% of an ionisation energy), and which states had it isn't recorded. The shift can also miss much of a degenerate level's lowering, which matters most in small radicals of heavy metals. Adiabatic values and thresholds are for 0 K, with the same unscaled zero-point energies. Vertical ones have none. An affinity is positive where the anion lies below the neutral.", "neutrals_whose_search_was_refined_in_PBE0-D3(BJ)_in_dft": ["Ta(tBu)F4", "TaF4", "tBu"]}, "checks_against_measurements": ["On 24 measured vertical ionisation energies of transition metals' compounds (d⁰ and d¹⁰ halides and oxides, metallocenes and two carbonyls), ωB97M-V is off by a mean of 0.22 eV (2.3%), which passes the limit of 5% that was set beforehand, as do its trends. It had no case like this one, so this counts as unchecked.", "On 23 measured adiabatic ionisation energies of transition metals' compounds (small oxides, carbonyls, Cp compounds and three monofluorides), ωB97M-V is off by a mean of 0.22 eV (2.9%), which passes the limit of 5% that was set beforehand, as do its trends. It had no case like this one, so this counts as unchecked.", "On 36 measured adiabatic electron affinities of transition metals' compounds (mostly oxides and carbonyls, with only two halides), ωB97M-V is off by a mean of 0.20 eV (9.8%), which passes the limit of 12% that was set beforehand, as do its trends. It had no case like this one, so this counts as unchecked.", "On 14 measured vertical detachment energies (two thirds of them of metal halides' closed-shell anions), ωB97M-V is off by a mean of 0.13 eV (2.7%), but that is too few to judge. It gave no value for 1 more. Its mean signed error is -2.0%, and its largest is 0.22 eV. Its differences between related molecules are 17% off, and 5 of the 5 that are clearly not zero have the right sign. The other methods' mean errors are PBE0-D3(BJ) 11.1% on 14, r²SCAN-D4 15.0% on 14, B2GP-PLYP-D3(BJ) 5.4% on 14, CCSD(T) 1.2% on 14.", "On 16 measured thresholds of dissociative ionisation (of halomethanes, three hydrides and three carbonyls), ωB97M-V is off by a mean of 0.25 eV (2.1%), which passes the limit of 3% that was set beforehand, as do its trends. It had no case like this one, so this counts as unchecked.", "Vertical affinities and the other thresholds have no check of their own."], "check_of_the_search": "120 of these molecules, of up to 25 atoms, were drawn at random and calculated again from other starts, with twice the search. Of 63 main-group ones, 59 kept their ionisation energies and adiabatic affinity within 0.05 eV (about 0.5% of an ionisation energy), and in 1 a value changed by over 0.2 eV or only one search found the ion. Of 57 with a transition metal, 54 kept their ionisation energies and adiabatic affinity within 0.05 eV (about 0.5% of an ionisation energy), and in none a value changed by over 0.2 eV or only one search found the ion.", "check_in_a_second_code": "Psi4 1.11 repeated ωB97M-V's single points for 56 small molecules drawn at random, from its own first guess and with no search for the electronic state. Of 99 adiabatic ionisation energies and affinities, 88 agree within 0.02 eV (about 0.2% of an ionisation energy, or 1% of an affinity), and 9 differ by over 0.1 eV. In 8 of those Psi4's total energies are the higher, as they would be if it stopped in a higher state. The median difference is 0.3 meV. ", "ionisation": {"vertical_ionisation_energy": {"eV": {"ωB97M-V": 10.19, "PBE0-D3(BJ)": 10.04, "r²SCAN-D4": 9.83, "B2GP-PLYP-D3(BJ)": 10.2}, "agreement": "They agree on its sign, and span 0.37 eV (4% of ωB97M-V's).", "of_which_eV": {"spin–orbit": 0.01}}, "adiabatic_ionisation_energy": {"eV": {"ωB97M-V": 8.72, "PBE0-D3(BJ)": 8.57, "r²SCAN-D4": 8.43, "B2GP-PLYP-D3(BJ)": 8.74}, "agreement": "They agree on its sign, and span 0.31 eV (4% of ωB97M-V's).", "of_which_eV": {"zero-point": -0.03, "spin–orbit": -0.01}}, "the_ion's_relaxation_from_the_neutral's_structure_in_ωB97M-V_eV": -1.42, "the_orbital_that_is_emptied_in_ωB97M-V": {"percent_on": {"C 2p": 51, "Ta 5d": 19, "H 1s": 18, "Ta 6s": 5}, "rms_radius_Å": 1.8, "without_that_electron_it_is_a": "doublet"}}, "attachment": {"vertical_electron_affinity": {"eV": {"ωB97M-V": 0.45, "PBE0-D3(BJ)": 0.37, "r²SCAN-D4": 0.35, "B2GP-PLYP-D3(BJ)": 0.3}, "agreement": "They agree on its sign, and span 0.15 eV (33% of ωB97M-V's).", "of_which_eV": {"spin–orbit": 0.05}}, "adiabatic_electron_affinity": {"eV": {"ωB97M-V": 1.04, "PBE0-D3(BJ)": 0.93, "r²SCAN-D4": 0.88, "B2GP-PLYP-D3(BJ)": 0.92}, "agreement": "They agree on its sign, and span 0.16 eV (15% of ωB97M-V's).", "of_which_eV": {"zero-point": 0.07, "spin–orbit": 0.0}}, "anion's_vertical_detachment_energy": {"eV": {"ωB97M-V": 1.94, "PBE0-D3(BJ)": 1.87, "r²SCAN-D4": 1.77, "B2GP-PLYP-D3(BJ)": 1.8}, "agreement": "They agree on its sign, and span 0.17 eV (9% of ωB97M-V's).", "of_which_eV": {"spin–orbit": 0.02}}, "the_ion's_relaxation_from_the_neutral's_structure_in_ωB97M-V_eV": -0.58, "the_extra_electron's_orbital_in_the_relaxed_anion_in_ωB97M-V": {"percent_on": {"Ta 5d": 68, "F 2p": 11, "Ta 6s": 10, "beyond the free atoms' filled and partly filled shells": 5}, "rms_radius_Å": 1.6, "without_that_electron_it_is_a": "singlet"}}, "breaking": {"a_threshold_is": "The least energy that an electron has to bring, for two parts at rest in their lowest forms. An ion can appear later than that, since no barrier or rate of breaking is calculated, and attachment happens only at the molecule's resonances, which aren't calculated either. A negative threshold means that the step gives out energy. To break a bond into neutrals or an ion pair, an electron usually has to excite the molecule first, which can take several eV more than the energy given. Only the breaks that are listed were calculated, and another, such as one within a ligand or the loss of H2 or HX, may need less.", "breaks": [{"parts": [{"species": "TaF4", "name": "tantalum tetrafluoride", "spins": {"TaF4": "doublet"}, "notes": ["Its ions weren't calculated here."]}, {"species": "tBu", "name": "tert-butyl radical", "spins": {"tBu": "doublet", "tBu⁺": "singlet", "tBu⁻": "singlet"}, "in_ωB97M-V_eV": {"adiabatic ionisation energy": 6.61, "adiabatic electron affinity": -0.14}}], "thresholds": [{"bond dissociation energy at 0 K": "Ta(tBu)F4 → TaF4 + tBu", "eV": {"ωB97M-V": 2.63, "PBE0-D3(BJ)": 2.51, "r²SCAN-D4": 2.47, "B2GP-PLYP-D3(BJ)": 2.75}, "agreement": "They agree on its sign, and span 0.28 eV (11% of ωB97M-V's).", "of_which_eV": {"zero-point": -0.14, "spin–orbit": 0.01}}, {"dissociative ionisation": "e⁻ + Ta(tBu)F4 → TaF4 + tBu⁺ + 2 e⁻", "eV": {"ωB97M-V": 9.24, "PBE0-D3(BJ)": 9.25, "r²SCAN-D4": 9.25, "B2GP-PLYP-D3(BJ)": 9.46}, "agreement": "They agree on its sign, and span 0.22 eV (2% of ωB97M-V's).", "of_which_eV": {"zero-point": -0.14, "spin–orbit": 0.01}, "dissociation_energy_of_Ta(tBu)F4⁺_into_these_in_ωB97M-V_eV": 0.52}, {"dissociative attachment": "e⁻ + Ta(tBu)F4 → TaF4 + tBu⁻", "eV": {"ωB97M-V": 2.77, "PBE0-D3(BJ)": 2.75, "r²SCAN-D4": 2.7, "B2GP-PLYP-D3(BJ)": 2.89}, "agreement": "They agree on its sign, and span 0.19 eV (7% of ωB97M-V's).", "of_which_eV": {"zero-point": -0.21, "spin–orbit": 0.01}, "dissociation_energy_of_Ta(tBu)F4⁻_into_these_in_ωB97M-V_eV": 3.81}]}, {"parts": [{"species": "Ta(tBu)F3", "name": "(tert-butyl)trifluorotantalum", "spins": {"Ta(tBu)F3": "doublet", "Ta(tBu)F3⁺": "singlet", "Ta(tBu)F3⁻": "singlet"}, "in_ωB97M-V_eV": {"adiabatic ionisation energy": 6.51, "adiabatic electron affinity": 1.16}}, {"species": "F", "name": "fluorine atom", "spins": {"F": "doublet", "F⁺": "triplet", "F⁻": "singlet"}, "in_ωB97M-V_eV": {"adiabatic ionisation energy": 17.43, "adiabatic electron affinity": 3.34}}], "thresholds": [{"bond dissociation energy at 0 K": "Ta(tBu)F4 → Ta(tBu)F3 + F", "eV": {"ωB97M-V": 6.07, "PBE0-D3(BJ)": 5.95, "r²SCAN-D4": 6.17, "B2GP-PLYP-D3(BJ)": 6.13}, "agreement": "They agree on its sign, and span 0.22 eV (4% of ωB97M-V's).", "of_which_eV": {"zero-point": -0.11, "spin–orbit": -0.01}}, {"dissociative ionisation": "e⁻ + Ta(tBu)F4 → Ta(tBu)F3⁺ + F + 2 e⁻", "eV": {"ωB97M-V": 12.58, "PBE0-D3(BJ)": 12.38, "r²SCAN-D4": 12.55, "B2GP-PLYP-D3(BJ)": 12.56}, "agreement": "They agree on its sign, and span 0.20 eV (2% of ωB97M-V's).", "of_which_eV": {"zero-point": -0.08, "spin–orbit": -0.03}, "dissociation_energy_of_Ta(tBu)F4⁺_into_these_in_ωB97M-V_eV": 3.86}, {"dissociative ionisation": "e⁻ + Ta(tBu)F4 → Ta(tBu)F3 + F⁺ + 2 e⁻", "eV": {"ωB97M-V": 23.5, "PBE0-D3(BJ)": 23.38, "r²SCAN-D4": 23.69, "B2GP-PLYP-D3(BJ)": 23.5}, "agreement": "They agree on its sign, and span 0.31 eV (1% of ωB97M-V's).", "of_which_eV": {"zero-point": -0.11, "spin–orbit": 0.0}, "dissociation_energy_of_Ta(tBu)F4⁺_into_these_in_ωB97M-V_eV": 14.77}, {"dissociative attachment": "e⁻ + Ta(tBu)F4 → Ta(tBu)F3⁻ + F", "eV": {"ωB97M-V": 4.91, "PBE0-D3(BJ)": 5.01, "r²SCAN-D4": 5.27, "B2GP-PLYP-D3(BJ)": 5.02}, "agreement": "They agree on its sign, and span 0.36 eV (7% of ωB97M-V's).", "of_which_eV": {"zero-point": -0.14, "spin–orbit": -0.01}, "dissociation_energy_of_Ta(tBu)F4⁻_into_these_in_ωB97M-V_eV": 5.95}, {"dissociative attachment": "e⁻ + Ta(tBu)F4 → Ta(tBu)F3 + F⁻", "eV": {"ωB97M-V": 2.73, "PBE0-D3(BJ)": 2.73, "r²SCAN-D4": 2.88, "B2GP-PLYP-D3(BJ)": 2.77}, "agreement": "They agree on its sign, and span 0.15 eV (5% of ωB97M-V's).", "of_which_eV": {"zero-point": -0.11, "spin–orbit": 0.0}, "dissociation_energy_of_Ta(tBu)F4⁻_into_these_in_ωB97M-V_eV": 3.77}, {"ion pair": "e⁻ + Ta(tBu)F4 → Ta(tBu)F3⁺ + F⁻ + e⁻", "eV": {"ωB97M-V": 9.25, "PBE0-D3(BJ)": 9.16, "r²SCAN-D4": 9.27, "B2GP-PLYP-D3(BJ)": 9.21}, "agreement": "They agree on its sign, and span 0.11 eV (1% of ωB97M-V's).", "of_which_eV": {"zero-point": -0.08, "spin–orbit": -0.03}}]}], "notes": ["Some or all of the channels that give an ion of TaF4 are missing here, and they may need much less than those given."]}, "structures": [{"species": "Ta(tBu)F4", "spin": "singlet", "in_ωB97X-D3(BJ)": {"parts": [{"part": "Ta", "count": 1, "Hirshfeld_charge_e": 0.89}, {"part": "tBu", "count": 1, "distances_Å": {"Ta–C": 2.13}, "Hirshfeld_charge_e": 0.01}, {"part": "F", "count": 2, "distances_Å": {"Ta–F": 1.87}, "Hirshfeld_charge_e": -0.22}, {"part": "F", "count": 2, "distances_Å": {"Ta–F": 1.887}, "Hirshfeld_charge_e": -0.23}], "angles_degrees": {"C–Ta–F": [92, 95, 111], "F–Ta–F": [88, 89, 138, 172]}, "zero_point_energy_eV": 3.554, "atoms_Å": "Ta 0.000 0.000 0.000; C 1.966 1.831 -1.231; C 1.865 0.315 -0.980; C 2.952 -0.152 0.006; C 1.969 -0.461 -2.301; H 1.899 2.413 -0.299; H 2.942 2.057 -1.697; H 1.184 2.189 -1.920; H 2.872 -1.228 0.231; H 3.946 0.015 -0.445; H 2.918 0.403 0.956; H 1.874 -1.547 -2.149; H 1.194 -0.155 -3.020; H 2.955 -0.268 -2.760; F 0.078 -1.493 1.122; F -1.254 1.301 -0.483; F 0.496 1.082 1.465; F -0.713 -1.107 -1.349"}}, {"species": "Ta(tBu)F4⁺", "spin": "doublet", "⟨S²⟩_in_ωB97M-V": 0.75, "starts_relaxed": {"by the learned potential": 22, "by DFT": 3}, "in_ωB97X-D3(BJ)": {"parts": [{"part": "Ta", "count": 1, "Hirshfeld_charge_e": 1.13, "Hirshfeld_spin": 0.17}, {"part": "tBu", "count": 1, "distances_Å": {"Ta–C": 2.511}, "Hirshfeld_charge_e": 0.4, "Hirshfeld_spin": 0.77}, {"part": "F", "count": 3, "distances_Å": {"Ta–F": 1.825}, "Hirshfeld_charge_e": -0.13, "Hirshfeld_spin": 0.0}, {"part": "F", "count": 1, "distances_Å": {"Ta–F": 1.828}, "Hirshfeld_charge_e": -0.14, "Hirshfeld_spin": 0.04}], "angles_degrees": {"C–Ta–F": [83, 84, 180], "F–Ta–F": [96, 119]}, "zero_point_energy_eV": 3.521, "atoms_Å": "Ta 0.000 0.000 0.000; C -1.191 -1.740 -2.338; C -0.230 -2.162 -1.257; C -0.776 -3.049 -0.168; C 1.201 -2.392 -1.669; H -1.355 -2.629 -2.980; H -0.789 -0.957 -2.999; H -2.180 -1.450 -1.954; H -0.949 -4.044 -0.627; H -1.753 -2.719 0.217; H -0.070 -3.209 0.660; H 1.584 -1.627 -2.360; H 1.220 -3.351 -2.225; H 1.886 -2.521 -0.817; F -1.806 -0.162 0.208; F 1.100 -0.985 1.073; F 0.171 1.570 0.922; F 0.647 0.622 -1.590"}}, {"species": "Ta(tBu)F4⁻", "spin": "doublet", "⟨S²⟩_in_ωB97M-V": 0.75, "starts_relaxed": {"by the learned potential": 22, "by DFT": 2}, "in_ωB97X-D3(BJ)": {"parts": [{"part": "Ta", "count": 1, "Hirshfeld_charge_e": 0.59, "Hirshfeld_spin": 0.8}, {"part": "tBu", "count": 1, "distances_Å": {"Ta–C": 2.202}, "Hirshfeld_charge_e": -0.34, "Hirshfeld_spin": 0.08}, {"part": "F", "count": 4, "distances_Å": {"Ta–F": 1.948}, "Hirshfeld_charge_e": -0.32, "Hirshfeld_spin": 0.02}], "angles_degrees": {"C–Ta–F": [86, 113], "F–Ta–F": [84, 87, 98, 160, 161]}, "zero_point_energy_eV": 3.484, "atoms_Å": "Ta 0.000 0.000 0.000; C 2.111 2.031 -1.144; C 1.912 0.524 -0.959; C 3.029 -0.043 -0.073; C 1.933 -0.174 -2.326; H 2.090 2.554 -0.175; H 3.087 2.249 -1.631; H 1.314 2.460 -1.772; H 2.925 -1.132 0.072; H 4.027 0.140 -0.526; H 3.024 0.426 0.926; H 1.805 -1.266 -2.230; H 1.125 0.198 -2.978; H 2.898 0.005 -2.848; F 0.194 -1.269 1.466; F -0.834 1.187 -1.314; F 0.456 1.340 1.350; F -0.962 -1.408 -0.940"}}], "run_times": ["ωB97X-D3(BJ) relaxations of a neutral species, with its vibrations, and its single points in four functionals and with spin–orbit coupling, and its ions at that structure, its Hartree–Fock orbitals and its dipole in small fields, in PySCF, 2 runs (17 to 18 atoms): 1,294 to 1,371 s each on 8 vCPUs (AMD EPYC).", "search over the ions' shapes, conformers and spins, with the learned potential OrbMol-v2, 3 runs (13 to 18 atoms): 69 to 83 s each on 4 vCPUs (AMD EPYC).", "ωB97X-D3(BJ) relaxations of a cation, with its vibrations, and its single points in four functionals and with spin–orbit coupling, in PySCF, 4 runs (17 to 18 atoms): 292 to 1,750 s each on 8 vCPUs (AMD EPYC).", "ωB97X-D3(BJ) relaxations of an anion, with its vibrations, and its single points in four functionals and with spin–orbit coupling, in PySCF, 2 runs (17 to 18 atoms): 1,633 to 2,786 s each on 8 vCPUs (AMD EPYC, Intel Xeon).", "ωB97X-D3(BJ) relaxations of a neutral species, with its vibrations, and its single points in four functionals and with spin–orbit coupling, in PySCF (5 atoms): 269 s on 4 vCPUs (AMD EPYC).", "ωB97X-D3(BJ) relaxations of a neutral species, with its vibrations, and its single points in four functionals and with spin–orbit coupling, and its ions at that structure, its Hartree–Fock orbitals and its dipole in small fields, in PySCF, 2 runs (1 to 13 atoms): 14 to 315 s each on 4 vCPUs (AMD EPYC).", "ωB97X-D3(BJ) relaxations of a cation, with its vibrations, and its single points in four functionals and with spin–orbit coupling, in PySCF, 2 runs (1 to 13 atoms): 10 to 149 s each on 4 vCPUs (AMD EPYC).", "ωB97X-D3(BJ) relaxations of an anion, with its vibrations, and its single points in four functionals and with spin–orbit coupling, in PySCF, 2 runs (1 to 13 atoms): 13 to 297 s each on 4 vCPUs (AMD EPYC).", "search over shapes, conformers and spins, with the learned potential OrbMol-v2 (17 atoms): 35 s on 4 vCPUs (AMD EPYC)."]}